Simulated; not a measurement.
{"material": "amorphous Si₇₄Sr₂₆ oxide", "nominal_atomic_percent": {"O": 63.5, "Si": 27.01, "Sr": 9.49}, "how_its_cells_were_made": "The learned potential PET-MAD-S 1.6 cooled 6 melts of about 100 atoms (starting temperature 3600 to 4400 K) at 80 to 96 K/ps, with its pressure corrected to DFT's, to 45% of their starting temperature, and then to 300 K in a few ps. VASP, in r²SCAN+rVV10 without spin, then relaxed each glass's atoms and volume at 0 K. Springs kept the hot anions from pairing. So fast a quench leaves more disorder than a real glass has, and the composition may really crystallise or unmix.", "cell": "Number 5 of 6. One cell's values scatter about the glass's.", "atoms_in_the_cell": {"O": 63, "Si": 27, "Sr": 9}, "structure": {"method": "A learned potential's quench, last relaxed in r²SCAN+rVV10 by our DFT code.", "cubic_cell_side_angstrom": 11.357, "positions_angstrom": {"O": [[7.57, 0.88, 10.52], [0.94, 7.26, 6.79], [9.81, 7.61, 2.26], [4.85, 9.55, 6.62], [5.18, 8.65, 10.43], [6.95, 3.91, 8.95], [5.97, 7.45, 8.14], [2.5, 3.31, 5.65], [6.18, 7.91, 4.78], [4.93, 0.33, 0.16], [7.5, 5.73, 3.37], [0.33, 9.59, 1.87], [7.66, 0.85, 5.59], [7.68, 9.73, 10.23], [5.82, 2.65, 11.06], [6.34, 5.12, 11.29], [0.7, 10.18, 10.72], [2.64, 0.9, 7.84], [9.41, 3.94, 3.54], [11.3, 6.42, 8.96], [9.06, 9.98, 1.27], [4.33, 6.29, 9.95], [4.04, 0.29, 2.65], [5.05, 1.68, 4.65], [3.23, 7.71, 5.73], [1.78, 7.9, 0.34], [10.03, 4.2, 8.52], [10.15, 2.07, 7.11], [2.45, 2.15, 10.34], [0.79, 0.63, 6.04], [2.21, 9.87, 6.9], [3.45, 8.18, 8.42], [10.42, 2.01, 2.02], [9.72, 9.77, 3.76], [0.98, 2.92, 8.35], [6.95, 3.29, 4.29], [3.16, 0.12, 5.18], [8.36, 3.49, 11.27], [0.09, 4.19, 6.2], [10.24, 1.61, 4.57], [2.76, 10.3, 0.92], [7.48, 9.61, 6.11], [6.79, 1.16, 1.75], [4.53, 3.95, 3.24], [9.77, 10.95, 6.41], [7.74, 0.04, 8.07], [8.27, 4.87, 5.82], [0.65, 3.43, 3.71], [9.91, 8.57, 10.68], [11.07, 4.7, 10.94], [3.62, 4.84, 0.57], [3.61, 3.22, 8.12], [1.73, 5.67, 4.77], [5.29, 9.5, 1.56], [5.06, 6.96, 1.09], [5.01, 3.95, 5.92], [8.9, 6.06, 10.06], [9.84, 11.06, 9.66], [7.36, 8.01, 0.63], [11.21, 9.02, 8.46], [2.99, 5.47, 7.02], [9.66, 7.38, 7.0], [5.59, 10.48, 4.39]], "Si": [[5.75, 8.34, 0.53], [10.17, 9.17, 2.35], [8.54, 9.02, 0.07], [1.41, 9.39, 0.65], [11.02, 7.54, 7.77], [6.36, 1.21, 0.25], [8.04, 4.52, 4.28], [1.23, 4.13, 5.04], [10.53, 2.75, 3.4], [10.8, 9.69, 9.86], [8.14, 11.03, 6.52], [3.45, 8.84, 6.94], [10.26, 5.36, 9.72], [4.25, 10.73, 1.29], [2.23, 0.08, 6.51], [2.17, 6.54, 6.09], [8.2, 11.11, 9.58], [3.57, 3.98, 6.7], [4.82, 7.66, 9.16], [4.46, 0.27, 4.23], [5.98, 9.31, 5.48], [6.97, 3.77, 10.54], [11.03, 3.38, 7.54], [10.58, 0.92, 6.0], [4.83, 5.69, 0.04], [2.44, 2.23, 8.77], [5.33, 3.24, 4.4]], "Sr": [[1.85, 5.94, 10.57], [8.37, 0.39, 3.22], [7.78, 6.09, 7.93], [8.79, 5.65, 1.17], [3.62, 2.58, 1.07], [5.02, 6.35, 3.49], [7.36, 2.79, 6.94], [8.77, 7.67, 4.7], [10.4, 2.29, 11.05]]}}, "density": {"method": "The volume that VASP's r²SCAN+rVV10 gave after the learned potential's quench.", "known_error": "It was 4% from the measured density (root mean square) in 45 oxide glasses and dense films.", "g_per_cm3": 2.9}, "thermal_conductivity": {"method": "Calculated by the harmonic theory of Allen and Feldman, in r²SCAN+rVV10 without spin, by our plane-wave PAW DFT code. That relaxed the cell's atoms again at its volume, to 0.003 eV/Å, and found its force constants by perturbation theory, at 500 eV and Γ. They were interpolated to 4×4×4 wavevectors, with the long-ranged forces of the Born charges. A mode's diffusivity sums its couplings to the others by the heat flux, and we gave that sum's delta function a Gaussian's standard deviation of 1.4 meV, which is four spacings of the lower half of the modes. The modes have Bose–Einstein statistics, and the structure is frozen at every temperature. Anharmonicity, the long free paths of sound waves, any electrons' heat and a film's interfaces are left out.", "known_error": "It usually reads low, and it failed its check on films. For about 55 bulk oxide glasses at room temperature, it gave a median 0.8 of the measured value, and 0.65 to 1.1 for eight in ten. About a quarter of those were measured as diffusivities, which we multiplied by our own heat capacities. For 19 oxide and nitride films the median was 0.8 too, but that range was 0.5 to 1.6, and it predicted the changes between one laboratory's films no better than assuming none. In–Zn and In–Ga–Zn oxides read 0.45 to 0.75, and no oxide of Hf or Zr could be checked. Other temperatures are nearly unchecked, and the cold values can be much lower still, as Si₃N₄'s was at 100 K.", "at_300_k_w_per_m_k": 0.664, "along_x_y_and_z_at_300_k_w_per_m_k": [0.751, 0.72, 0.521], "by_temperature_w_per_m_k": {"100 K": 0.355, "150 K": 0.474, "200 K": 0.557, "250 K": 0.618, "300 K": 0.664, "400 K": 0.728, "500 K": 0.77, "600 K": 0.797}}, "dielectric_response": {"method": "Perturbation theory in r²SCAN+rVV10 by our DFT code, on a shifted 2×2×2 mesh, with the ions' part from the harmonic modes at Γ. One soft mode can dominate that part in a cell.", "known_error": "These weren't themselves checked against measurements. In 356 oxide cells both constants were a median 2% above those of a method in VASP, whose static constant erred by about 25% against measured oxides. That one was 1.6 to 1.8 times too high for five of nine films with much La or Zr, and only 0.4 to 0.6 of the four highest measured constants, those of Nb₂O₅, SrTa₂O₆, LaLuO₃ and a bismuth borate.", "electronic_dielectric_constant": 2.4, "static_dielectric_constant": 6.42, "mean_born_charges_e": {"O": -1.68, "Si": 3.12, "Sr": 2.4}}, "run_times": ["r²SCAN+rVV10 relaxation, perturbation theory with a field and Allen–Feldman sums in our DFT code (99 atoms): 404 s on 16 vCPUs (AMD EPYC)."]}